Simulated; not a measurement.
{"formula": "La7BiS5", "space_group": "Cmcm", "property": "electric field gradients and quadrupole couplings", "method": {"name": "r²SCAN+rVV10", "program": "dft", "known_error": "In our tests on 74 crystals, none a known magnet or with a U, 83 quadrupole couplings lay typically 10% from the measured ones, but small ones can be far off, and in four salts with nearly degenerate d orbitals Fe's Mössbauer splittings were mostly 1.6 to 3 times too large."}, "notes": ["The gradients are for atoms at rest. Vzz is the tensor's principal value of largest size. A coupling is the size of eQVzz/h, for the isotope's tabulated quadrupole moment Q (Stone, IAEA, INDC(NDS)-0833, 2021, and for Bi arXiv:2503.19488). A site's number counts its element's sites in the structure's order. The gradients are calculated with harder PAW data than usual, which can change the gradients at elements other than Bi by about a tenth.", "Spin–orbit coupling is left out, which can move the gradients at and beside Bi. In our tests it moved some heavy elements' by next to nothing, and Bi's in Bi₂Se₃ by over half.", "The gradients are those of the magnetic state, whose order, uneven filling of the orbitals or slight distortion can give a site a gradient or an asymmetry that the structure's symmetry forbids. Where it makes a site's atoms differ, the largest is given. An NQR line leaves out the hyperfine field of that order, which would split it."], "caution": "Some of these results are doubtful; see the notes after them.", "values": {"sites": {"La1": {"Vzz_1e21_V_per_m2": -7.14, "asymmetry": 0.98, "isotope": "139La", "quadrupole_coupling_size_MHz": 35.5, "highest_NQR_line_MHz": 6.83}, "La2": {"Vzz_1e21_V_per_m2": 7.18, "asymmetry": 0.17, "isotope": "139La", "quadrupole_coupling_size_MHz": 35.8, "highest_NQR_line_MHz": 7.64}, "La3": {"Vzz_1e21_V_per_m2": 3.2, "asymmetry": 0.09, "isotope": "139La", "quadrupole_coupling_size_MHz": 16.0, "highest_NQR_line_MHz": 3.42}, "La4": {"Vzz_1e21_V_per_m2": -3.61, "asymmetry": 0.56, "isotope": "139La", "quadrupole_coupling_size_MHz": 18.0, "highest_NQR_line_MHz": 3.73}, "Bi": {"Vzz_1e21_V_per_m2": -25.3, "asymmetry": 0.21, "Vzz_axis": "along a", "isotope": "209Bi", "quadrupole_coupling_size_MHz": 258, "highest_NQR_line_MHz": 42.9}, "S1": {"Vzz_1e21_V_per_m2": 1.21, "asymmetry": 0.62, "isotope": "33S", "quadrupole_coupling_size_MHz": 2.02, "highest_NQR_line_MHz": 1.07}, "S2": {"Vzz_1e21_V_per_m2": -0.61, "asymmetry": 0.5, "isotope": "33S", "quadrupole_coupling_size_MHz": 1.02, "highest_NQR_line_MHz": 0.533}, "S3": {"Vzz_1e21_V_per_m2": -0.73, "asymmetry": 0.41, "isotope": "33S", "quadrupole_coupling_size_MHz": 1.22, "highest_NQR_line_MHz": 0.629}}}, "structure": {"cell": {"a": 4.244, "b": 13.678, "c": 24.862}, "sites": [["La", "4c", 0, 0.4791, 0.25], ["La", "8f", 0, 0.0942, 0.6093], ["La", "8f", 0, 0.175, 0.171], ["La", "8f", 0, 0.3646, 0.5361], ["Bi", "4c", 0, 0.7981, 0.25], ["S", "4a", 0, 0, 0], ["S", "8f", 0, 0.273, 0.0692], ["S", "8f", 0, 0.4588, 0.6398]], "relaxed_in": "r²SCAN+rVV10", "starting_structure": "a calculated one from the Alexandria database"}, "ground_state": {"method": "r²SCAN+rVV10", "program": "dft", "energy_above_hull_meV_per_atom": 38, "magnetic_order": "ferromagnetic", "kind_of_order_is_decided_in_this_method": false}, "notes_on_the_results": {"notes": ["By Löwdin's projections, Bi's p orbital along the axis of Vzz holds 1.27 electrons, and the two across it 1.25 each on average. These counts move charge from anions to cations, so they compare only between sites with like neighbours, and to about 0.03 electron. In our tests an imbalance of under 0.2 electron followed the gradient poorly.", "At La1, La2, La3, La4, S1, S2 and S3, a coarser mesh of k-points may change the gradient by up to a quarter, or by 0.04 × 10²¹ V/m² where it is small.", "Where the asymmetry is near 1, Vzz's sign and axis say little.", "The remaining notes are on the crystal's structure and ground state.", "The magnetic order is undecided, since a rougher run with opposed spins, which are slight within the atomic spheres, ended near or below parallel spins and wasn't followed up. DFT often gives a metal weak moments that the real one lacks, so this one's may not be real."]}, "run_times": {"this_property": ["r²SCAN+rVV10 single point with electric field gradients, 2 runs (26 atoms, spin-polarised, 800 eV cutoff): 2.4 min (80 k-points) and 6.3 min (160 k-points) on 16 vCPUs (AMD EPYC).", "r²SCAN+rVV10 single point (26 atoms, 160 k-points, spin-polarised): 3.5 min on 16 vCPUs (AMD EPYC).", "Together these used 3.2 vCPU-hours."]}}